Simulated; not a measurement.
{"material": "In(101) on C(001) (diamond structure)", "family": "metal films on covalent crystals", "design": {"metal": "In(101)", "substrate": "diamond(001)"}, "interface": "In(101) on C(001) (diamond structure)", "metal_structure": "body-centred tetragonal", "model": "A clean film on a clean face, at 0 K. It is strained to a common cell with at least six of its atoms to a layer, and never to a smaller one or a multiple of that, even where the two lattices match, so it usually meets the face at many different sites. The work of adhesion is the work to part them, or twice the metal's surface energy if that is less. The contact angle follows from it by the Young–Dupré equation.", "method": "r²SCAN+rVV10 with PAW at 450 eV, in the DFT code. The learned potential PET-MAD searched for the face's reconstruction and the film's placing, and DFT relaxed the lowest that it found, with the ceramic's lower half held and the film's outer layers rigid. There is no dipole correction. Each material's crystal and surface energy, and an insulator's band edges, were calculated once beforehand, and aren't among this design's timed runs.", "check_against_measurements": {"summary": "This method failed its check. The work of adhesion was compared with published wetting, mostly read at second hand. Nearly all is of liquid drops, whose works were divided by 0.78, the median ratio of the liquids' measured tensions to the calculated surface energies. On 27 pairs, changes were 0.65 J/m² off, where 0.45 was allowed and predicting none gives 0.61, and the values were 0.7 J/m² too high on average, perhaps because the measured faces were oxidised. Changes of metal on one crystal were 0.44 off, against 0.70, and changes of crystal 0.92, against 0.36. The angle was not scored, and the height and the barrier are unchecked. Only six of the listed crystals were compared, and no film of Sb, Bi or a compound.", "properties": {}}, "caution": "Some of these results are doubtful; see the notes after them.", "work_of_adhesion_J_per_m2": 1.03, "work_to_part_J_per_m2": 1.87, "work_to_part_before_sides_relax_J_per_m2": 3.03, "work_to_part_by_PET_MAD_J_per_m2": 1.14, "given_back_as_sides_relax_J_per_m2": {"film": 0.16, "ceramic": 1.0}, "contact_angle_degrees": 0, "metal_surface_energy_J_per_m2": 0.52, "ceramic_surface_energy_mean_of_both_faces_J_per_m2": 5.57, "first_layer_above_highest_ceramic_atom_angstrom": 2.05, "first_layer_to_nearest_ceramic_atom": {"In–C": {"least_angstrom": 2.26, "mean_angstrom": 2.28, "film_atoms": 8, "film_atoms_near_the_least": 8, "near_means_within_angstrom": 0.35}}, "in_the_top_angstrom_of_a_cell_of_the_bare_face": "4 C", "area_angstrom2": 76.0, "film_principal_strains": [0.0212, -0.0211], "angle_as_laid_between_film_shortest_in_plane_bond_and_face_shortest_repeat_degrees": 84.3, "k_mesh": [5, 2, 1], "electron_barrier_with_HSE06_edges_eV": 4.36, "ceramic_HSE06_gap_on_its_mesh_eV": 5.34, "barrier_range_over_the_middle_atoms_eV": 0.42, "barrier_definition": "The bulk's HSE06 conduction edge, lined up on the electrostatic potential at the slab's middle atoms, less the slab's r²SCAN+rVV10 Fermi level. The range is the span of those atoms' line-ups. That span is between single sites of a thin, relaxed slab, and isn't the mean's error. In 173 test designs the innermost atoms alone moved the mean by at most about 0.25 eV.", "bulk_HSE06_and_r2SCAN_edges_seconds_on_16_CPUs": 7, "structure_relaxed_by_PET_MAD": {"cell_angstrom": [[5.032, 2.516, 0.0], [-5.032, 12.58, 0.0], [0.0, 0.0, 29.234]], "elements": ["C", "C", "C", "C", "C", "C", "C", "C", "C", "C", "C", "C", "C", "C", "C", "C", "C", "C", "C", "C", "C", "C", "C", "C", "C", "C", "C", "C", "C", "C", "C", "C", "C", "C", "C", "C", "C", "C", "C", "C", "C", "C", "C", "C", "C", "C", "C", "C", "C", "C", "C", "C", "C", "C", "C", "C", "C", "C", "C", "C", "C", "C", "C", "C", "C", "C", "C", "C", "C", "C", "C", "C", "C", "C", "C", "C", "C", "C", "C", "C", "C", "C", "C", "C", "C", "C", "C", "C", "C", "C", "C", "C", "C", "C", "C", "C", "C", "C", "C", "C", "C", "C", "C", "C", "C", "C", "C", "C", "C", "C", "C", "C", "C", "C", "C", "C", "C", "C", "C", "C", "In", "In", "In", "In", "In", "In", "In", "In", "In", "In", "In", "In", "In", "In", "In", "In", "In", "In", "In", "In", "In", "In", "In", "In", "In", "In", "In", "In", "In", "In", "In", "In"], "positions_angstrom": [[0.687, 1.26, 5.5], [0.687, 3.776, 5.5], [0.687, 6.292, 5.5], [0.687, 8.807, 5.5], [0.687, 11.323, 5.5], [-4.344, 11.323, 5.5], [-0.688, 13.839, 5.5], [4.344, 3.776, 5.5], [-0.688, 3.776, 5.5], [-0.688, 6.292, 5.5], [-0.688, 8.808, 5.5], [-0.688, 11.323, 5.5], [-3.866, 12.581, 6.179], [1.165, 2.517, 6.179], [1.165, 5.033, 6.179], [1.165, 7.549, 6.179], [1.165, 10.065, 6.179], [-3.866, 10.065, 6.179], [-1.166, 12.581, 6.179], [3.866, 2.518, 6.179], [3.866, 5.034, 6.179], [-1.166, 5.034, 6.179], [-1.166, 7.549, 6.179], [-1.166, 10.065, 6.179], [-0.0, 0.001, 7.237], [-0.0, 2.517, 7.237], [-0.0, 5.033, 7.237], [-0.0, 7.549, 7.237], [-0.0, 10.065, 7.237], [-0.0, 12.581, 7.237], [-2.516, 12.581, 6.983], [2.516, 2.517, 6.983], [2.516, 5.033, 6.983], [2.516, 7.549, 6.983], [-2.516, 7.549, 6.983], [-2.516, 10.065, 6.983], [2.516, 1.259, 7.928], [2.516, 3.775, 7.928], [2.516, 6.291, 7.928], [-2.516, 6.291, 7.928], [-2.516, 8.806, 7.928], [-2.516, 11.322, 7.928], [-0.0, 1.259, 8.072], [-0.0, 3.775, 8.072], [-0.0, 6.291, 8.072], [-0.0, 8.807, 8.072], [-0.0, 11.323, 8.072], [-0.0, 13.838, 8.072], [1.258, 1.258, 8.896], [1.258, 3.774, 8.896], [1.258, 6.29, 8.896], [1.258, 8.806, 8.896], [1.258, 11.322, 8.896], [-3.774, 11.322, 8.896], [-1.258, 13.838, 8.896], [3.774, 3.774, 8.896], [-1.258, 3.774, 8.896], [-1.258, 6.29, 8.896], [-1.258, 8.806, 8.896], [-1.258, 11.322, 8.896], [-3.751, 12.58, 9.788], [1.28, 2.516, 9.785], [1.283, 5.03, 9.784], [1.281, 7.549, 9.784], [1.283, 10.066, 9.785], [-3.752, 10.062, 9.787], [-1.283, 12.579, 9.788], [3.75, 2.516, 9.784], [3.75, 5.032, 9.786], [-1.281, 5.031, 9.781], [-1.281, 7.549, 9.786], [-1.282, 10.065, 9.782], [-0.002, 0.001, 10.618], [-0.002, 2.517, 10.62], [0.0, 5.027, 10.61], [-0.001, 7.549, 10.613], [0.001, 10.07, 10.61], [-0.003, 12.58, 10.621], [-2.518, 12.58, 10.743], [2.514, 2.517, 10.733], [2.518, 5.03, 10.739], [2.519, 7.549, 10.732], [-2.513, 7.55, 10.743], [-2.516, 10.062, 10.735], [2.513, 1.272, 11.667], [2.514, 3.763, 11.667], [2.519, 6.301, 11.659], [-2.51, 6.287, 11.667], [-2.515, 8.812, 11.674], [-2.52, 11.309, 11.665], [-0.004, 13.84, 11.464], [-0.003, 1.26, 11.464], [-0.001, 3.778, 11.464], [0.001, 6.276, 11.446], [0.002, 8.822, 11.446], [-0.001, 11.32, 11.466], [1.156, 1.266, 12.477], [1.157, 3.77, 12.479], [1.169, 6.284, 12.454], [1.169, 8.815, 12.462], [1.158, 11.323, 12.492], [-3.877, 11.315, 12.477], [-1.167, 13.847, 12.482], [3.866, 3.77, 12.482], [-1.164, 3.783, 12.48], [-1.154, 6.275, 12.484], [-1.157, 8.82, 12.479], [-1.168, 11.311, 12.477], [-4.206, 12.581, 13.244], [0.74, 2.52, 13.276], [0.829, 5.038, 13.252], [0.712, 7.548, 13.152], [0.812, 10.054, 13.26], [0.739, 12.579, 13.273], [-0.828, 12.576, 13.237], [4.276, 2.519, 13.286], [-0.831, 2.52, 13.243], [-0.756, 5.037, 13.287], [-0.703, 7.548, 13.171], [-0.771, 10.055, 13.279], [-1.063, 15.154, 15.591], [0.691, 12.648, 15.63], [1.907, 9.91, 15.294], [2.368, 5.146, 15.019], [2.466, 15.044, 14.998], [3.79, 12.32, 15.542], [3.779, 7.719, 15.547], [0.889, 17.604, 15.591], [-0.256, 12.409, 18.445], [1.014, 9.194, 18.185], [2.272, 6.142, 17.982], [-1.437, 15.696, 18.496], [2.913, 12.064, 18.442], [4.223, 9.003, 18.299], [5.425, 5.946, 18.362], [1.706, 15.311, 18.122], [0.062, 14.369, 21.034], [1.32, 11.224, 21.034], [2.578, 8.079, 21.034], [3.836, 4.934, 21.034], [3.207, 14.054, 21.034], [4.465, 10.91, 21.034], [5.723, 7.765, 21.034], [1.949, 17.199, 21.034], [-1.636, 13.337, 23.734], [-0.378, 10.192, 23.734], [0.88, 7.047, 23.734], [2.138, 3.902, 23.734], [1.509, 13.022, 23.734], [2.767, 9.877, 23.734], [4.025, 6.732, 23.734], [0.251, 16.167, 23.734]]}, "structure_relaxed_by_DFT": {"cell_angstrom": [[5.032, 2.516, 0.0], [-5.032, 12.58, 0.0], [0.0, 0.0, 29.234]], "elements": ["C", "C", "C", "C", "C", "C", "C", "C", "C", "C", "C", "C", "C", "C", "C", "C", "C", "C", "C", "C", "C", "C", "C", "C", "C", "C", "C", "C", "C", "C", "C", "C", "C", "C", "C", "C", "C", "C", "C", "C", "C", "C", "C", "C", "C", "C", "C", "C", "C", "C", "C", "C", "C", "C", "C", "C", "C", "C", "C", "C", "C", "C", "C", "C", "C", "C", "C", "C", "C", "C", "C", "C", "C", "C", "C", "C", "C", "C", "C", "C", "C", "C", "C", "C", "C", "C", "C", "C", "C", "C", "C", "C", "C", "C", "C", "C", "C", "C", "C", "C", "C", "C", "C", "C", "C", "C", "C", "C", "C", "C", "C", "C", "C", "C", "C", "C", "C", "C", "C", "C", "In", "In", "In", "In", "In", "In", "In", "In", "In", "In", "In", "In", "In", "In", "In", "In", "In", "In", "In", "In", "In", "In", "In", "In", "In", "In", "In", "In", "In", "In", "In", "In"], "positions_angstrom": [[0.687, 1.26, 5.5], [0.687, 3.776, 5.5], [0.687, 6.292, 5.5], [0.687, 8.807, 5.5], [0.687, 11.323, 5.5], [-4.344, 11.323, 5.5], [-0.688, 13.839, 5.5], [4.344, 3.776, 5.5], [-0.688, 3.776, 5.5], [-0.688, 6.292, 5.5], [-0.688, 8.808, 5.5], [-0.688, 11.323, 5.5], [-3.866, 12.581, 6.179], [1.165, 2.517, 6.179], [1.165, 5.033, 6.179], [1.165, 7.549, 6.179], [1.165, 10.065, 6.179], [-3.866, 10.065, 6.179], [-1.166, 12.581, 6.179], [3.866, 2.518, 6.179], [3.866, 5.034, 6.179], [-1.166, 5.034, 6.179], [-1.166, 7.549, 6.179], [-1.166, 10.065, 6.179], [-0.0, 0.001, 7.237], [-0.0, 2.517, 7.237], [-0.0, 5.033, 7.237], [-0.0, 7.549, 7.237], [-0.0, 10.065, 7.237], [-0.0, 12.581, 7.237], [-2.516, 12.581, 6.983], [2.516, 2.517, 6.983], [2.516, 5.033, 6.983], [2.516, 7.549, 6.983], [-2.516, 7.549, 6.983], [-2.516, 10.065, 6.983], [2.516, 1.259, 7.928], [2.516, 3.775, 7.928], [2.516, 6.291, 7.928], [-2.516, 6.291, 7.928], [-2.516, 8.806, 7.928], [-2.516, 11.322, 7.928], [-0.0, 1.259, 8.072], [-0.0, 3.775, 8.072], [-0.0, 6.291, 8.072], [-0.0, 8.807, 8.072], [-0.0, 11.323, 8.072], [-0.0, 13.838, 8.072], [1.258, 1.258, 8.896], [1.258, 3.774, 8.896], [1.258, 6.29, 8.896], [1.258, 8.806, 8.896], [1.258, 11.322, 8.896], [-3.774, 11.322, 8.896], [-1.258, 13.838, 8.896], [3.774, 3.774, 8.896], [-1.258, 3.774, 8.896], [-1.258, 6.29, 8.896], [-1.258, 8.806, 8.896], [-1.258, 11.322, 8.896], [-3.75, 12.58, 9.786], [1.281, 2.517, 9.784], [1.285, 5.031, 9.783], [1.284, 7.55, 9.784], [1.285, 10.065, 9.785], [-3.751, 10.062, 9.787], [-1.283, 12.579, 9.787], [3.75, 2.516, 9.783], [3.751, 5.032, 9.786], [-1.281, 5.032, 9.781], [-1.282, 7.549, 9.786], [-1.282, 10.065, 9.782], [-0.001, 0.001, 10.618], [-0.002, 2.518, 10.621], [0.002, 5.027, 10.61], [0.001, 7.549, 10.616], [0.002, 10.07, 10.612], [-0.003, 12.579, 10.623], [-2.518, 12.58, 10.741], [2.516, 2.517, 10.731], [2.52, 5.032, 10.739], [2.521, 7.551, 10.736], [-2.512, 7.55, 10.747], [-2.516, 10.062, 10.738], [2.513, 1.272, 11.664], [2.516, 3.763, 11.666], [2.524, 6.302, 11.664], [-2.507, 6.288, 11.677], [-2.516, 8.812, 11.681], [-2.52, 11.309, 11.666], [-0.003, 13.84, 11.465], [-0.002, 1.259, 11.465], [0.002, 3.778, 11.467], [0.005, 6.276, 11.449], [0.003, 8.822, 11.451], [-0.001, 11.319, 11.471], [1.166, 1.268, 12.468], [1.171, 3.77, 12.473], [1.183, 6.286, 12.461], [1.18, 8.816, 12.472], [1.165, 11.324, 12.492], [-3.869, 11.316, 12.472], [-1.174, 13.849, 12.474], [3.861, 3.768, 12.476], [-1.164, 3.786, 12.478], [-1.154, 6.277, 12.49], [-1.163, 8.819, 12.485], [-1.177, 11.31, 12.474], [-4.188, 12.585, 13.246], [0.762, 2.519, 13.269], [0.854, 5.033, 13.262], [0.726, 7.549, 13.16], [0.825, 10.062, 13.272], [0.749, 12.582, 13.274], [-0.838, 12.579, 13.23], [4.264, 2.518, 13.284], [-0.836, 2.519, 13.242], [-0.76, 5.034, 13.299], [-0.699, 7.549, 13.169], [-0.785, 10.062, 13.288], [-1.082, 15.144, 15.536], [0.69, 12.656, 15.576], [1.901, 9.952, 15.274], [2.416, 5.126, 14.94], [2.438, 15.082, 14.928], [3.779, 12.363, 15.495], [3.713, 7.74, 15.478], [0.853, 17.642, 15.541], [-0.27, 12.44, 18.397], [0.989, 9.168, 18.106], [2.235, 6.15, 17.873], [-1.495, 15.73, 18.418], [2.879, 12.074, 18.361], [4.187, 9.009, 18.218], [5.389, 5.988, 18.308], [1.682, 15.364, 18.016], [0.071, 14.343, 21.009], [1.329, 11.198, 21.009], [2.587, 8.053, 21.009], [3.845, 4.908, 21.009], [3.216, 14.028, 21.009], [4.474, 10.884, 21.009], [5.732, 7.739, 21.009], [1.958, 17.173, 21.009], [-1.626, 13.311, 23.708], [-0.368, 10.166, 23.708], [0.89, 7.021, 23.708], [2.148, 3.876, 23.708], [1.519, 12.996, 23.708], [2.776, 9.851, 23.708], [4.035, 6.706, 23.708], [0.261, 16.141, 23.708]]}, "work_of_adhesion_is_capped": "The calculated work to part is larger than the metal's own work of cohesion, so the work of adhesion is the latter. The work to part is the interface's, and a margin of under about 0.1 J/m² doesn't settle which would break first.", "notes_on_the_results": {"warnings": ["The first layer's atoms have moved sideways against one another by 0.8 Å in rms, so that layer has turned or rearranged under the rest of the film, and the results are for that structure. In PET-MAD this placing takes 1.14 J/m² to part, against a median of 1.11 for all 16."]}, "run_times": ["search of a film's placings with PET-MAD (152 atoms): 180 s on 16 vCPUs (AMD EPYC).", "r²SCAN+rVV10 relaxation of a slab, 5 runs (32 to 152 atoms): 57 to 380 s each on 16 vCPUs (AMD EPYC).", "r²SCAN+rVV10 levels of a slab (152 atoms): 60 s on 16 vCPUs (AMD EPYC)."]}